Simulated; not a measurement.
{"formula": "NiRhPdAl", "space_group": "F-43m", "property": "a calculation that gave no result", "of": {"calculation": "magnetocrystalline anisotropy", "settings": {"functional": "r2SCAN", "self-consistent": false}}, "method": {"name": "magnetocrystalline anisotropy, for the crystal as relaxed in r²SCAN", "program": "dft"}, "notes": ["The remaining notes are on the crystal's structure and ground state.", "r²SCAN can give a metal moments that are too large, or that the real one lacks, and can choose the wrong order."], "caution": "The crystal's structure or ground state is in some doubt; see the notes after the results.", "structure": {"cell": {"a": 5.943}, "sites": [["Ni", "4a", 0, 0, 0], ["Rh", "4c", 0.25, 0.25, 0.25], ["Pd", "4d", 0.75, 0.75, 0.75], ["Al", "4b", 0.5, 0.5, 0.5]], "relaxed_in": "r²SCAN", "starting_structure": "a calculated one from the Alexandria database"}, "ground_state": {"method": "r²SCAN", "program": "dft", "energy_above_hull_meV_per_atom": 82, "magnetic_order": "antiferromagnetic", "kind_of_order_is_decided_in_this_method": false}, "notes_on_the_results": {"notes": ["The anisotropy is not settled, since the spins' response to spin–orbit coupling comes out unstable. An unstable response may be the method's fault, or the calculated collinear order may be no minimum.", "The remaining notes are on the crystal's structure and ground state.", "The magnetic order is undecided, since the lowest states are too close to rank with confidence.", "A non-collinear magnetic order, of which none was calculated, is likely to be lower.", "In its magnetic order, a distortion strains the crystal by up to 1.1%, which is averaged out in the structure that is given."]}, "run_times": {"this_calculation": ["r²SCAN single point with force-theorem magnetic anisotropy, stopped by an error, 3 runs (16 atoms, 243 k-points, spin-polarised): 68 s to 4.3 min each on 16 vCPUs, summing to 7.2 min."]}}